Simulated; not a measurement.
{"formula": "NpFe2Ge2", "space_group": "C2/m", "property": "orbital make-up of the electronic states", "method": {"name": "r²SCAN, with Löwdin's projections of the states", "program": "our DFT code", "known_error": "In our tests on 61 crystals, our DFT code and VASP agreed within 0.05 eV on a centre and 1 point on a share nine times in ten, but another choice of orbitals often changes a share by 10 to 60% of itself, and typically moves a centre by 0.1 eV, or by 0.3 for an early metal's d and 0.7 for a metal's p."}, "notes": ["Our DFT code projects the states on free atoms' orbitals, made orthogonal by Löwdin's method, and our own script averages over energy, so counts and shares are approximate.", "A shell's centre is the mean energy of the middle 80% of its filled states, over all its element's atoms, and its marks are the means around their 10% and 90% points. Its count includes its share of the bonds, so a formally empty shell has one too.", "Energies are from the Fermi level, and states are counted down to −12 eV, or −17 for Np 6d, Ge 4s and Ge 4p. A shell may have gaps between its marks, so its centre is a mean and needn't be a level. Weight in a distant band can pull a mark far out, and the centre too.", "In reality the 5f states of Np are much changed by spin–orbit coupling and by correlation, which are left out, so their figures are only a rough guide.", "Densities of states are of both spins, and are converged to about 5%, except beside narrow peaks and in dips. Those at the Fermi level are averaged over about 0.1 eV, so beside a steep edge they take in its tail.", "The rest of the states lies in shells that aren't named, such as most elements' outer s, or in no orbital, as between the atoms. Most metals' empty p shells aren't projected on, so their neighbours' counts and shares take in part of that weight.", "The d shell of Np is wide enough to take in part of the neighbours' states, so its weight in the filled states and at the Fermi level can be too high.", "The remaining notes are on the crystal's structure and ground state.", "A partly filled 5f shell has several states in r²SCAN, and a calculation can end in one that is up to 0.1 eV per atom above the lowest, with another gap and another ranking of the magnetic orders. In our tests, r²SCAN's volumes for metals with moments on uranium, plutonium or americium ran from 6% too small to 15% too large. An order of the 5f electrons can distort a crystal far more here than it really does: in our tests it strained a cubic one by 3.5%.", "The ground state's moments on neptunium are the spins alone, without the orbital moments that spin–orbit coupling brings. The real moments on neptunium, and their order, may be quite different, and in many such metals they vanish.", "DFT can miss strong correlation in the 5f bands of neptunium, so the real states at the Fermi level may be quite different.", "r²SCAN can give a metal moments that are too large, or that the real one lacks, and can choose the wrong order."], "structure": {"cell": {"a": 11.133, "b": 4.016, "c": 4.061, "beta": 108.41}, "sites": [["Np", "2a", 0, 0, 0], ["Fe", "4i", 0.2482, 0, 0.8008], ["Ge", "4i", 0.38, 0, 0.4134]], "relaxed_in": "r²SCAN", "starting_structure": "a calculated one from the Materials Project"}, "values": {"filled_shells": {"Np 6d": {"electrons_per_atom": 2.6, "centre_eV": -3.12, "lower_mark_eV": -9.1, "upper_mark_eV": -0.6}, "Np 5f": {"electrons_per_atom": 4.1, "centre_eV": -0.97, "lower_mark_eV": -1.8, "upper_mark_eV": -0.5}, "Fe 3d": {"electrons_per_atom": 6.7, "centre_eV": -2.82, "lower_mark_eV": -4.5, "upper_mark_eV": -0.8}, "Ge 4s": {"electrons_per_atom": 1.3, "centre_eV": -9.24, "lower_mark_eV": -10.7, "upper_mark_eV": -4.9}, "Ge 4p": {"electrons_per_atom": 3.0, "centre_eV": -3.3, "lower_mark_eV": -6.1, "upper_mark_eV": -1.1}}, "states_at_the_fermi_level_per_eV_per_atom": 0.51, "mean_states_per_eV_per_atom_in_ranges_from_the_fermi_level": {"−1.5 to 0 eV": 1.14, "−0.3 to 0 eV": 0.46, "0 to 0.3 eV": 0.52, "0 to 1.5 eV": 1.1}, "shares_at_the_fermi_level_percent": {"Fe 3d": 51, "Np 6d": 20, "Ge 4p": 13, "Np 5f": 10, "Ge 4s": 1, "the rest": 5}, "states_at_the_fermi_level_per_eV_per_atom_of_its_element": {"Np 6d": 0.51, "Np 5f": 0.27, "Fe 3d": 0.66, "Ge 4s": 0.013, "Ge 4p": 0.17}}, "ground_state": {"method": "r²SCAN", "program": "our DFT code", "energy_above_hull_meV_per_atom": 0, "magnetic_order": "antiferromagnetic"}, "notes_on_the_results": {"notes": ["Within 1.5 eV of the Fermi level the density of states, per eV and atom and averaged over about 0.1 eV, is highest (2.07) at +1.25 eV. It stays above half of that from +0.83 to +1.48 eV. Within 1.5 eV of the Fermi level it is lowest (0.46) at −0.10 eV.", "The remaining notes are on the crystal's structure and ground state.", "The crystal's relaxation began in space group I4/mmm with 5 atoms in the primitive cell, and didn't keep that symmetry."]}, "run_times": {"this_property": ["Our DFT code, r²SCAN single point with density of states (10 atoms, 500 k-points, 2,916-point k-mesh for the density of states, spin-polarised): 2.0 min on 16 vCPUs (AMD EPYC)."]}}